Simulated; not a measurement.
{"formula": "InAsO4", "space_group": "Cmcm", "property": "relaxed structure and formation energy", "method": {"name": "r²SCAN", "program": "dft", "known_error": "On oxides and halides in our tests, it missed measured formation enthalpies by 0.07 eV per atom and volumes by 1% on average. Its competing phases and elements may have used any of our builds. Put on one zero, their energies agreed within 0.13 meV per atom in nine of ten, but about one magnetic run in fifty ended in another state."}, "notes": ["A learned potential took the relaxation's first steps, and DFT finished it. No distortion of lower symmetry was looked for, except any that an order of spins or orbitals brings, so the crystal may be unstable against one.", "The hull is built from a list of measured and predicted phases of these elements, in the same method. Most of those were relaxed by a learned potential and then loosely by DFT, which in a few left the potential's cell as it was.", "A label such as O1 counts that element's sites, in the structure's order.", "The gap of an oxide of Zn, Cd, In or tetravalent Sn in r²SCAN is often half the real one."], "values": {"formation_energy_eV_per_atom": -1.594, "energy_above_hull_meV_per_atom": 0, "cohesive_energy_eV_per_atom": 4.37, "band_gap_eV": 2.32, "gap_is_direct": false, "least_direct_gap_eV": 2.52, "density_g_per_cm3": 5.36, "volume_Å3_per_atom": 13.1, "magnetic_order": "none", "dimensions_of_bonding": 3, "is_polar": false, "nearest_neighbours_Å": {"As–O": 1.66, "In–O": 2.09}, "neighbours": {"In": "6 O (2 at 2.09 and 4 at 2.22 Å) [InO₆ octahedron, angles 78 to 102°]", "As": "4 O (2 at 1.66 and 2 at 1.72 Å) [AsO₄ tetrahedron, angles 107 to 119°]", "O1": "1 As at 1.66 Å and 1 In at 2.09 Å (As–O–In 128°)", "O2": "1 As at 1.72 Å and 2 In at 2.22 Å"}, "shortest_distances_of_other_pairs_Å": {"In–In": 3.43}, "lowest_mixture_of_other_formulas": [{"formula": "InAs3O9", "space_group": "Cc", "share_of_atoms": 0.542, "formation_energy_eV_per_atom": -1.366, "structure_is_by_analogy": true}, {"formula": "In3AsO7", "space_group": "C222_1", "share_of_atoms": 0.458, "formation_energy_eV_per_atom": -1.689, "structure_is_from": "Alexandria"}], "energy_above_that_mixture_meV_per_atom": -80}, "measured": ["Measured on InAsO4 (phase not stated): formation enthalpy -233.8 kcal/mol (298 K).", "Measured on InAsO4 (phase not stated): formation enthalpy -233.8 kcal/mol, or -1.69 eV/atom (298 K)."], "structure": {"cell": {"a": 5.587, "b": 8.2, "c": 6.863}, "sites": [["In", "4a", 0, 0, 0], ["As", "4c", 0, 0.3547, 0.25], ["O", "8f", 0, 0.2525, 0.0405], ["O", "8g", 0.2495, 0.9763, 0.25]], "relaxed_in": "r²SCAN", "before_relaxation": {"source": "a calculated one, made by putting other elements into a structure from the Materials Project or the Crystallography Open Database and relaxing it with the learned potential PET-OMat", "space_group": "Cmcm", "cell": {"a": 5.667, "b": 8.388, "c": 6.974}, "sites": [["In", "4a", 0, 0, 0], ["As", "4c", 0, 0.3512, 0.25], ["O", "8f", 0, 0.2494, 0.0397], ["O", "8g", 0.2496, 0.9742, 0.25]]}}, "notes_on_the_results": {"notes": ["Through its 6 O, In shares edges with 2 In, and corners with 6 As. Through its 4 O, As shares corners with 6 In.", "The formation energy is relative to tetragonal In, black As (not its usual form) and O₂ molecules.", "Another structure of this formula, one from our own calculations in space group Pbcn, lies 5 meV per atom below the crystal, which counts as a tie, and its volume is about 16% smaller.", "The relaxed crystal is itself among the listed phases, one built by analogy with a form of InPO₄.", "No moments survive from a start with parallel spins.", "The band gap is indirect, from the zone-boundary point k = (0, 1, 0) to Γ. The least direct gap lies at Γ. Here k is in the reciprocal axes of the conventional cell."]}, "run_times": {"relaxation_and_ground_state": ["r²SCAN single point, 2 runs (12 atoms): 8 s (60 k-points, spin-polarised) and 10 s (240 k-points) on 4 vCPUs (Intel Xeon 6975P-C).", "r²SCAN relaxation (12 atoms, 60 k-points, 6 steps): 8 s on 4 vCPUs (Intel Xeon 6975P-C).", "r²SCAN single point with band energies, 2 runs (12 atoms, 60 k-points): 4 s (bands at 8 k-points) and 8 s (bands at 91 k-points) on 4 vCPUs (Intel Xeon 6975P-C).", "Together these used 2.5 vCPU-minutes."]}}